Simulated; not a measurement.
{"formula": "Mn4Te3Se", "space_group": "P-6m2", "property": "orbital make-up of the electronic states", "method": {"name": "r²SCAN, with Löwdin's projections of the states", "program": "our DFT code", "known_error": "In our tests on 61 crystals, our DFT code and VASP agreed within 0.05 eV on a centre and 1 point on a share nine times in ten, but another choice of orbitals often changes a share by 10 to 60% of itself, and typically moves a centre by 0.1 eV, or by 0.3 for an early metal's d and 0.7 for a metal's p."}, "notes": ["Our DFT code projects the states on free atoms' orbitals, made orthogonal by Löwdin's method, and our own script averages over energy, so counts and shares are approximate.", "A shell's centre is the mean energy of the middle 80% of its filled states, over all its element's atoms, and its marks are the means around their 10% and 90% points. Its count includes its share of the bonds, so a formally empty shell has one too.", "Energies are from the valence-band top, and states are counted down to −12 eV, or −17 for Te 5s, Te 5p and Se 4p. A shell may have gaps between its marks, so its centre is a mean and needn't be a level. Weight in a distant band can pull a mark far out, and the centre too.", "The shares of the highest filled and the lowest empty state are means over any states that are degenerate with them. Those within 0.3 eV can differ, since a flatter band nearby can outweigh that state.", "The rest of the states lies in shells that aren't named, such as most elements' outer s, or in no orbital, as between the atoms. Most metals' empty p shells aren't projected on, so their neighbours' counts and shares take in part of that weight.", "These states are calculated without spin–orbit coupling, which would split Se 4p and Te 5p.", "The remaining notes are on the crystal's structure and ground state.", "With spin–orbit coupling a gap in r²SCAN is usually too narrow, so it needn't be nearer the real one than the gap without.", "r²SCAN can choose the wrong magnetic order, or give one to a crystal that really has none."], "caution": "The crystal's structure or ground state is in some doubt; see the notes after the results.", "values": {"filled_shells": {"Mn 3d": {"electrons_per_atom": 5.4, "centre_eV": -3.62, "lower_mark_eV": -4.7, "upper_mark_eV": -1.7}, "Te 5s": {"electrons_per_atom": 1.9, "centre_eV": -11.65, "lower_mark_eV": -12.3, "upper_mark_eV": -9.1}, "Te 5p": {"electrons_per_atom": 4.9, "centre_eV": -3.23, "lower_mark_eV": -5.4, "upper_mark_eV": -1.0}, "Se 4p": {"electrons_per_atom": 5.0, "centre_eV": -3.62, "lower_mark_eV": -5.6, "upper_mark_eV": -1.4}}, "shares_within_0.3_eV_of_the_valence_band_top_percent": {"Te 5p": 73, "Mn 3d": 19, "Se 4p": 5, "the rest": 3}, "shares_within_0.3_eV_of_the_conduction_band_bottom_percent": {"Mn 3d": 71, "Te 5p": 4, "Se 4p": 2, "Te 5s": 1, "the rest": 22}, "shares_of_the_highest_filled_state_percent": {"Te 5p": 75, "Mn 3d": 16, "Se 4p": 8, "the rest": 2}, "shares_of_the_lowest_empty_state_percent": {"Mn 3d": 68, "Te 5p": 3, "Se 4p": 3, "Te 5s": 1, "the rest": 25}}, "structure": {"cell": {"a": 4.05, "c": 13.105}, "sites": [["Mn", "2g", 0, 0, 0.1281], ["Mn", "2g", 0, 0, 0.3849], ["Te", "1c", "1/3", "2/3", 0], ["Te", "2i", "2/3", "1/3", 0.2563], ["Se", "1d", "1/3", "2/3", 0.5]], "relaxed_in": "r²SCAN", "starting_structure": "a calculated one from the Materials Project"}, "ground_state": {"method": "r²SCAN", "program": "our DFT code", "energy_above_hull_meV_per_atom": 62, "magnetic_order": "antiferromagnetic"}, "notes_on_the_results": {"notes": ["The remaining notes are on the crystal's structure and ground state.", "Without a U, the gap in r²SCAN of a compound with moments on an open d shell can be several times too narrow."]}, "run_times": {"this_property": ["Our DFT code, r²SCAN single point with density of states (8 atoms, 192 k-points, 1,280-point k-mesh for the density of states, spin-polarised): 45 s on 16 vCPUs (AMD EPYC)."]}}